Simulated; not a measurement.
{"material": "amorphous SiO₂/largely crystalline HfO₂ with an oxide layer of 75% Mo and 25% Ta", "family": "dipole layers between amorphous silica and largely crystalline hafnia", "design": {"dopant": "Ta", "codopant": "Mo", "share": 75}, "added_cations_1e14_per_cm2": {"Mo": 5.44, "Ta": 1.81}, "method": "Learned potentials made this structure. NEP89 quenched the two films, and PET-MAD relaxed them, and then, with every mass set to 25 u, melted the middle of the stack at 5000 K, held it at 3200 K for 4.5 ps, cooled it to 1400 K in 9 ps and then to 100 K, and relaxed it. r²SCAN at 500 eV (PAW, Γ point, dipole correction) then relaxed it for up to 12 steps, towards 0.12 eV/Å. Atoms tagged 0 stayed where the potentials put them, and those tagged 2 moved as one body. The undoped stacks' and crystalline oxides' values were calculated beforehand in the DFT code, with the same PAW files. A threshold shift is the vacuum step of a blank, which is the same stack with a layer of HfO₂, less this stack's.", "check_against_measurements": "This method missed its check: for six elements, differences between mean shifts were 0.32 V off, where 0.25 was allowed and predicting no change gives 0.44. That supports a large change's direction, and not its size. The other quantities are unchecked. No measured shift was compared for Mo.", "limits": "There is no silicon channel, gate metal or fixed charge, and the layer was put at the interface by hand. The potentials have no explicit long-range electrostatics. PET-MAD's energies favour large dipoles more than r²SCAN's do, so it probably exaggerates differences between layers. The slab's free faces can set its gap. The melt's height is fixed by an assumed volume for each oxide, which the added thickness mostly repeats.", "note": "This is one small glass. Its step scatters from glass to glass by 0.6 to 1.2 V, depending on the layer, so only the mean of many is a prediction. A state's shares are as the DFT code divides it among the atoms, and another division would give other shares.", "zero_of_the_shifts": "The blank only adds HfO₂ to HfO₂, which should shift nothing, yet its vacuum step lies 0.26 ± 0.05 V from that of the stack with no layer, for an unknown cause. So the zero of these shifts is unsure by about that much, and those from the blank were mostly more negative than the measured ones.", "threshold_shift_of_all_cells_V": {"mean": -0.42, "standard_error": 0.08, "cells": 127, "mean_from_the_stack_with_no_layer": -0.156}, "r2SCAN": {"vacuum_step_hafnia_less_silica_eV": -0.204, "slab_gap_eV": 1.595, "highest_filled_state_shares": {"O": 0.95, "Si": 0.0, "Hf": 0.05, "Mo": 0.0, "Ta": 0.0}, "lowest_empty_state_shares": {"O": 0.37, "Si": 0.01, "Hf": 0.02, "Mo": 0.59, "Ta": 0.01}, "threshold_shift_V": -1.702, "largest_force_left_eV_per_angstrom": 0.463, "dopants": {"Mo": {"effective_coordination_number": 3.9, "oxygen_bond_angstrom": 1.78, "share_of_its_oxygens_on_Si": 0.25, "share_of_its_oxygens_on_Hf": 0.46}, "Ta": {"effective_coordination_number": 5.71, "oxygen_bond_angstrom": 1.99, "share_of_its_oxygens_on_Si": 0.25, "share_of_its_oxygens_on_Hf": 0.75}}, "Si_O_Si_bridges": 41, "oxygens_on_one_Si": 14, "O_O_bonds": 0}, "structure_from_the_learned_potentials": {"cell_angstrom": [10.5, 10.5, 31.0], "elements": "O O O O O Si O Si O O O O Si O Si O Si O Si O O O O Si O Si Si Si O Si O O O Si O Si Si O Si Si O O Si O O Si O Si O O O O O O O Si Si O O O O Si O O O O O O Si O O Si O Hf O O O O Hf Hf O O Hf O O Hf O O Hf O Hf O O O O O Hf O Hf O O O O O O O Hf O O O Hf Hf Hf O O Hf O Hf Hf O O O Hf Hf Hf O O O O O O Hf Hf Hf O O Hf O O O O O O Hf O O O Mo O O O O O Ta Mo Mo O O Mo Mo O Mo O O O O O O O O O O Ta O O", "tags": "0001011101010110011000000001011011100000001011011100110001011111101111011222212112112211212122221211222212212112211212122211112221121112111112121111111111111111111111111111111", "positions_angstrom": [[1.98, 3.914, 8.07], [7.871, 2.614, 8.188], [5.545, 5.747, 6.692], [4.976, 7.837, 10.422], [4.013, 0.08, 6.112], [2.716, 2.119, 11.369], [5.661, 4.133, 10.905], [1.808, 5.195, 11.51], [9.98, 6.447, 5.31], [8.418, 3.833, 10.568], [4.756, 4.007, 8.46], [3.458, 1.17, 12.456], [0.583, 4.335, 8.8], [6.952, 9.658, 9.914], [3.692, 10.305, 13.331], [0.914, 9.46, 9.05], [7.845, 2.907, 6.573], [10.357, 0.799, 13.036], [2.082, 10.409, 9.633], [8.814, 4.104, 6.052], [8.344, 1.584, 5.738], [6.611, 7.559, 8.369], [1.002, 4.284, 5.657], [5.262, 9.753, 6.728], [1.362, 9.98, 6.536], [8.335, 0.04, 6.26], [10.143, 5.045, 6.151], [0.071, 1.99, 17.364], [5.351, 8.254, 6.105], [2.474, 5.882, 16.532], [3.437, 2.206, 16.009], [2.798, 0.661, 8.364], [7.378, 4.725, 13.337], [7.028, 0.664, 10.456], [2.503, 10.214, 14.385], [9.176, 7.733, 5.949], [5.084, 4.227, 6.89], [10.095, 8.07, 7.246], [2.203, 3.553, 6.482], [0.196, 9.522, 7.601], [6.27, 3.27, 6.322], [4.989, 9.603, 8.315], [6.45, 0.747, 13.565], [9.394, 0.018, 7.515], [8.548, 1.233, 10.286], [5.094, 3.072, 9.75], [2.123, 1.965, 6.177], [3.565, 8.032, 11.228], [10.241, 9.241, 14.776], [3.724, 2.441, 10.174], [6.756, 10.362, 6.599], [8.835, 9.25, 5.331], [5.367, 2.701, 18.141], [6.615, 0.547, 11.99], [10.26, 2.956, 8.973], [2.582, 0.539, 6.764], [6.294, 7.138, 6.822], [2.887, 9.234, 10.381], [7.734, 7.048, 6.141], [3.81, 8.813, 12.634], [0.761, 5.381, 12.725], [0.933, 5.932, 14.228], [6.346, 2.344, 13.829], [2.829, 6.53, 11.381], [1.636, 1.11, 10.654], [10.331, 5.324, 7.753], [2.334, 3.65, 11.82], [0.933, 5.126, 10.149], [8.794, 2.614, 9.5], [9.002, 2.764, 14.34], [3.7, 4.014, 6.074], [5.852, 8.637, 9.311], [10.445, 7.617, 20.057], [1.808, 7.431, 24.162], [5.306, 0.748, 25.69], [0.058, 1.061, 23.863], [5.305, 3.555, 25.627], [9.091, 6.781, 17.864], [8.809, 2.181, 24.157], [1.732, 6.527, 20.437], [5.939, 10.284, 20.959], [1.806, 0.748, 25.685], [3.589, 3.98, 21.631], [5.364, 2.377, 21.871], [5.309, 8.808, 25.636], [5.309, 7.432, 24.166], [4.916, 7.613, 18.681], [5.481, 7.558, 21.924], [3.559, 10.096, 25.261], [8.825, 4.836, 21.512], [0.06, 10.098, 25.259], [7.787, 0.153, 14.298], [3.557, 1.062, 23.869], [8.808, 5.995, 25.687], [5.303, 5.994, 25.689], [7.062, 8.84, 23.684], [5.088, 1.169, 19.922], [0.058, 6.314, 23.867], [7.505, 3.28, 18.159], [6.663, 4.716, 19.668], [1.806, 5.994, 25.683], [3.557, 6.315, 23.867], [1.804, 3.555, 25.622], [7.057, 6.316, 23.874], [5.628, 10.395, 18.259], [3.551, 3.584, 23.672], [0.055, 4.844, 25.252], [3.553, 5.613, 20.208], [0.057, 8.835, 23.681], [8.851, 7.69, 22.095], [8.942, 6.3, 19.859], [3.554, 4.845, 25.253], [5.306, 2.18, 24.16], [1.652, 7.669, 22.013], [1.788, 2.629, 22.086], [7.059, 10.098, 25.265], [1.125, 6.028, 17.426], [1.806, 2.18, 24.154], [9.034, 1.274, 20.278], [1.811, 8.806, 25.631], [8.806, 3.556, 25.626], [0.053, 3.586, 23.669], [1.803, 8.766, 15.447], [5.476, 6.348, 20.312], [0.078, 8.986, 21.599], [7.198, 2.14, 19.905], [7.056, 3.589, 23.674], [7.058, 1.066, 23.876], [8.809, 8.807, 25.639], [2.268, 8.214, 19.182], [1.384, 0.015, 21.851], [7.056, 4.845, 25.258], [6.986, 3.659, 21.534], [1.83, 1.345, 20.499], [5.414, 4.929, 21.856], [8.812, 0.749, 25.686], [7.086, 8.787, 21.583], [3.241, 0.151, 19.546], [0.324, 5.142, 20.084], [7.254, 7.428, 20.029], [10.353, 1.131, 15.974], [3.566, 8.838, 23.68], [8.767, 10.07, 21.173], [8.809, 7.434, 24.167], [5.778, 8.584, 16.18], [7.288, 2.157, 16.339], [1.373, 1.371, 18.119], [4.379, 3.382, 16.749], [10.068, 5.794, 15.101], [3.153, 9.742, 17.039], [3.444, 4.851, 17.352], [5.486, 4.059, 15.592], [9.132, 1.772, 18.224], [9.851, 5.35, 16.977], [4.846, 8.97, 17.514], [7.527, 3.299, 14.992], [0.138, 2.541, 20.268], [3.081, 7.353, 16.3], [9.636, 0.338, 14.479], [1.746, 9.728, 18.475], [8.802, 2.382, 21.99], [7.234, 4.812, 11.593], [5.127, 0.008, 14.073], [0.701, 9.176, 17.157], [6.086, 1.786, 9.733], [0.393, 10.275, 19.672], [1.435, 7.44, 14.074], [2.106, 5.166, 15.104], [7.391, 6.426, 11.2], [7.958, 4.579, 16.303], [0.152, 3.526, 16.936], [8.96, 4.482, 18.643], [0.111, 3.957, 21.614], [1.759, 5.013, 21.967], [3.496, 2.583, 20.182]]}, "structure_after_r2SCAN": {"cell_angstrom": [10.5, 10.5, 31.0], "elements": "O O O O O Si O Si O O O O Si O Si O Si O Si O O O O Si O Si Si Si O Si O O O Si O Si Si O Si Si O O Si O O Si O Si O O O O O O O Si Si O O O O Si O O O O O O Si O O Si O Hf O O O O Hf Hf O O Hf O O Hf O O Hf O Hf O O O O O Hf O Hf O O O O O O O Hf O O O Hf Hf Hf O O Hf O Hf Hf O O O Hf Hf Hf O O O O O O Hf Hf Hf O O Hf O O O O O O Hf O O O Mo O O O O O Ta Mo Mo O O Mo Mo O Mo O O O O O O O O O O Ta O O", "tags": "0001011101010110011000000001011011100000001011011100110001011111101111011222212112112211212122221211222212212112211212122211112221121112111112121111111111111111111111111111111", "positions_angstrom": [[1.98, 3.914, 8.07], [7.871, 2.614, 8.188], [5.545, 5.747, 6.692], [4.893, 7.729, 10.362], [4.013, 0.08, 6.112], [2.674, 2.124, 11.442], [5.663, 4.084, 10.896], [1.718, 5.198, 11.594], [9.98, 6.447, 5.31], [8.422, 3.682, 10.655], [4.756, 4.007, 8.46], [3.463, 1.139, 12.477], [0.583, 4.335, 8.8], [6.75, 9.643, 10.151], [3.831, 10.266, 13.319], [0.914, 9.46, 9.05], [7.845, 2.907, 6.573], [10.66, 1.633, 13.448], [2.081, 10.412, 9.645], [8.814, 4.104, 6.052], [8.344, 1.584, 5.738], [6.611, 7.559, 8.369], [1.002, 4.284, 5.657], [5.262, 9.753, 6.728], [1.362, 9.98, 6.536], [8.335, 0.04, 6.26], [10.143, 5.045, 6.151], [-0.155, 2.359, 17.718], [5.351, 8.254, 6.105], [2.213, 6.052, 16.618], [3.315, 2.256, 16.437], [2.798, 0.661, 8.364], [7.224, 4.702, 13.341], [6.969, 0.716, 10.438], [2.837, 10.21, 14.555], [9.176, 7.733, 5.949], [5.084, 4.227, 6.89], [10.095, 8.07, 7.246], [2.203, 3.553, 6.482], [0.196, 9.522, 7.601], [6.27, 3.27, 6.322], [4.989, 9.603, 8.315], [6.557, 0.904, 13.553], [9.394, 0.018, 7.515], [8.525, 1.108, 10.121], [5.05, 3.059, 9.748], [2.123, 1.965, 6.177], [3.519, 7.995, 11.219], [10.504, 9.834, 14.789], [3.664, 2.512, 10.244], [6.756, 10.362, 6.599], [8.835, 9.25, 5.331], [5.165, 3.176, 18.443], [6.714, 1.084, 11.97], [10.26, 2.956, 8.973], [2.582, 0.539, 6.764], [6.294, 7.138, 6.822], [2.895, 9.232, 10.369], [7.734, 7.048, 6.141], [3.793, 8.779, 12.612], [0.692, 5.524, 12.802], [0.705, 6.083, 14.331], [6.182, 2.364, 14.15], [2.756, 6.522, 11.414], [1.628, 1.096, 10.681], [10.331, 5.324, 7.753], [2.232, 3.642, 11.925], [0.893, 5.082, 10.191], [8.804, 2.565, 9.496], [8.747, 2.98, 14.727], [3.7, 4.014, 6.074], [5.796, 8.605, 9.335], [10.234, 7.932, 20.4], [1.618, 7.903, 24.511], [5.115, 1.22, 26.039], [-0.133, 1.533, 24.212], [5.114, 4.027, 25.977], [8.864, 7.098, 18.028], [8.618, 2.653, 24.506], [1.547, 6.909, 20.797], [5.773, 10.746, 21.4], [1.615, 1.22, 26.034], [3.414, 4.385, 21.969], [5.173, 2.848, 22.23], [5.119, 9.28, 25.985], [5.118, 7.904, 24.515], [4.826, 8.093, 19.043], [5.299, 8.002, 22.234], [3.368, 10.568, 25.61], [8.663, 5.251, 21.793], [-0.131, 10.57, 25.608], [7.98, 0.406, 14.166], [3.367, 1.534, 24.219], [8.618, 6.467, 26.036], [5.112, 6.466, 26.038], [6.871, 9.312, 24.034], [4.951, 1.596, 20.335], [-0.133, 6.786, 24.217], [7.299, 3.68, 18.468], [6.538, 5.164, 19.978], [1.616, 6.466, 26.032], [3.367, 6.787, 24.216], [1.614, 4.027, 25.971], [6.866, 6.788, 24.223], [5.647, 10.938, 18.692], [3.36, 4.056, 24.021], [-0.136, 5.316, 25.601], [3.382, 5.998, 20.549], [-0.133, 9.307, 24.03], [8.668, 8.187, 22.483], [8.754, 6.626, 20.043], [3.363, 5.317, 25.603], [5.116, 2.652, 24.51], [1.472, 8.118, 22.328], [1.601, 3.054, 22.372], [6.868, 10.57, 25.615], [0.834, 6.376, 17.421], [1.616, 2.652, 24.503], [8.75, 1.716, 20.65], [1.62, 9.278, 25.98], [8.616, 4.028, 25.975], [-0.138, 4.058, 24.018], [1.845, 8.949, 15.62], [5.307, 6.782, 20.648], [-0.13, 9.363, 21.924], [6.957, 2.606, 20.258], [6.865, 4.061, 24.024], [6.867, 1.538, 24.225], [8.619, 9.279, 25.988], [2.122, 8.424, 19.402], [1.04, 0.495, 22.087], [6.865, 5.317, 25.608], [6.811, 4.131, 21.893], [1.62, 1.747, 20.722], [5.241, 5.374, 22.189], [8.622, 1.221, 26.036], [6.924, 9.194, 21.936], [3.083, 0.495, 19.791], [0.192, 5.47, 20.357], [7.13, 7.803, 20.39], [10.104, 1.442, 16.368], [3.376, 9.31, 24.029], [8.589, 10.433, 21.34], [8.618, 7.906, 24.516], [5.89, 9.065, 16.586], [7.038, 2.379, 16.709], [1.153, 1.823, 18.494], [4.145, 3.606, 17.007], [9.801, 5.909, 15.155], [3.259, 9.929, 17.327], [3.057, 4.99, 17.532], [5.196, 4.222, 15.742], [8.91, 2.174, 18.588], [9.574, 5.656, 17.082], [4.946, 9.482, 17.909], [7.216, 3.446, 15.323], [-0.103, 2.904, 20.619], [2.966, 7.442, 16.383], [9.748, 0.883, 14.654], [1.712, 9.993, 18.763], [8.554, 2.79, 22.348], [7.227, 4.748, 11.606], [5.362, -0.105, 13.84], [0.806, 9.585, 17.273], [5.993, 1.74, 9.609], [0.351, 10.451, 19.851], [1.155, 7.617, 14.333], [1.859, 5.292, 15.212], [7.445, 6.351, 11.173], [7.643, 4.843, 16.551], [-0.105, 3.866, 17.166], [8.792, 4.846, 18.861], [-0.035, 4.36, 21.937], [1.568, 5.448, 22.333], [3.324, 2.94, 20.536]]}, "run_times": ["melt and quench of 2 cells with the learned potential PET-MAD, 64 runs (175 atoms): 2,414 to 6,155 s each on 4 vCPUs (AMD EPYC, Intel Xeon).", "r²SCAN relaxation, 128 runs (175 atoms): 132 to 1,248 s each on 16 vCPUs (AMD EPYC, Intel Xeon).", "HSE06 single point, 4 runs (175 atoms): 655 to 1,782 s each on 16 vCPUs (AMD EPYC, Intel Xeon)."]}